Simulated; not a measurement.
{"formula": "Ge2TeSe", "space_group": "Pmc2_1", "property": "effective masses", "method": {"name": "r²SCAN+rVV10 without spin–orbit coupling or phonons, as the bare bands' conductivity masses, averaged over each edge's carriers at 300 K", "program": "The DFT code and BoltzTraP2 26.3.1", "known_error": "In our tests against HSE06 with spin–orbit coupling, r²SCAN's mean masses were 8% off for the electrons of 12 semiconductors and 13% off for the holes of nine, which were mostly too light."}, "notes": ["A carrier's mass is the harmonic mean over directions.", "The distance to the next band is the least at one k-point, among the states within 0.1 eV of the edge.", "Spin–orbit coupling on its heavy atoms can change the masses markedly.", "Coordinates of k are in the reciprocal axes of the conventional cell.", "The remaining notes are on the crystal's structure and ground state.", "The ground state's two gaps alone don't show whether spin–orbit coupling has inverted the bands."], "caution": "The crystal's structure or ground state is in some doubt; see the notes after the results.", "structure": {"cell": {"a": 4.072, "b": 4.213, "c": 11.829}, "sites": [["Ge", "2a", 0, 0.0604, 0], ["Ge", "2b", 0.5, 0.4622, 0.2355], ["Te", "2a", 0, 0.0589, 0.7636], ["Se", "2b", 0.5, 0.4644, 0.0196]], "relaxed_in": "r²SCAN+rVV10", "starting_structure": "a calculated one from the Alexandria database"}, "values": {"electron_mass_mₑ": 0.27, "electron_masses_by_direction_mₑ": {"along b": 0.21, "along a": 0.21, "along c": 0.66}, "electron_density_of_states_mass_mₑ": 0.56, "effective_density_of_conduction_states_at_300_K_per_cm3": 1e+19, "conduction_bottom_at": "near k = (0.5, 0.02, 0.01)", "distance_to_the_next_conduction_band_eV": 0.1, "hole_mass_mₑ": 0.21, "hole_masses_by_direction_mₑ": {"along a": 0.11, "along b": 0.25, "along c": 0.77}, "hole_density_of_states_mass_mₑ": 1.0, "effective_density_of_valence_states_at_300_K_per_cm3": 2.5e+19, "valence_top_at": "near k = (0, 0.46, 0.25)", "distance_to_the_next_valence_band_eV": 0.0}, "ground_state": {"method": "r²SCAN+rVV10", "program": "dft", "energy_above_hull_meV_per_atom": 66, "magnetic_order": "none"}, "notes_on_the_results": {"notes": ["The remaining notes are on the crystal's structure and ground state.", "In r²SCAN+rVV10, a gap as narrow as this crystal's is often half the real one, or less."]}, "run_times": {"this_property": ["r²SCAN+rVV10 single point with band energies, 2 runs (8 atoms, 120 k-points): 10 s (bands at 2 k-points) and 21 s (bands at 60 k-points) on 4 vCPUs (Intel Xeon).", "r²SCAN+rVV10 single point with band energies, 5 runs (8 atoms, 120 k-points): from 13 s (bands at 239 k-points) to 21 s (bands at 320 k-points) on 16 vCPUs (AMD EPYC), summing to 92 s.", "BoltzTraP2, band interpolation and Boltzmann transport (8 atoms, 6 bands, 772 irreducible k-points): 35 s on 4 vCPUs (AMD EPYC).", "Together these used 29 vCPU-minutes."]}}